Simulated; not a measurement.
{"formula": "NaYb(CO3)F2", "space_group": "Pnma", "property": "band gap", "method": {"name": "HSE06, without phonons or spin–orbit coupling", "program": "dft", "known_error": "We have no test on such magnets, and in our tests on 44 magnetic insulators of 3d metals HSE06 missed the measured gap by 0.7 eV on average."}, "notes": ["HSE06's band edges were sought on its k-mesh, at points where the ground state's bands lie at or near their edges, and where its own levels pointed to a narrower gap. So a place that symmetry doesn't fix is usually taken from those bands, and is only rough.", "Spin–orbit coupling, which is left out, splits a partly filled f shell, and may change this gap markedly.", "Coordinates of k are in the reciprocal axes of the conventional cell.", "The remaining notes are on the crystal's structure and ground state.", "r²SCAN binds trivalent Yb too weakly, by about 0.6 eV for each Yb atom beyond its usual error, and divalent YbCl₂ by 0.4, in our tests against measurement. It also puts Yb's filled 4f levels too high, which narrows the gap of a compound of divalent Yb or closes it.", "r²SCAN can choose the wrong magnetic order, or give one to a crystal that really has none."], "caution": "The crystal's structure or ground state is in some doubt; see the notes after the results.", "values": {"band_gap_eV": 4.22, "gap_type": "direct", "valence_top_at": "near k = (0, 0.33, 0)", "conduction_bottom_at": "near k = (0, 0.33, 0)", "least_direct_gap_eV": 4.22, "band_gap_with_spin_orbit_eV": null}, "structure": {"cell": {"a": 6.236, "b": 6.88, "c": 9.108}, "sites": [["Na", "4c", 0.1691, 0.25, 0.2176], ["Yb", "4c", 0.0121, 0.25, 0.5757], ["C", "4c", 0.4574, 0.25, 0.5603], ["O", "4c", 0.1586, 0.25, 0.9553], ["O", "4c", 0.3325, 0.25, 0.4481], ["O", "4c", 0.3649, 0.25, 0.6877], ["F", "8d", 0.0441, 0.5593, 0.6307]], "relaxed_in": "r²SCAN", "starting_structure": "a measured one from the Crystallography Open Database"}, "ground_state": {"method": "r²SCAN", "program": "dft", "energy_above_hull_meV_per_atom": 0, "band_gap_eV": 0.97, "band_gap_with_spin_orbit_eV": 0.81, "magnetic_order": "ferromagnetic", "kind_of_order_is_decided_in_this_method": false}, "notes_on_the_results": {"notes": ["Both edges belong to the minority spin.", "The valence bands are as high at Γ, to within 0.01 eV.", "The conduction bands are as low at the zone-boundary point k = (0, 0.5, 0), to within 0.01 eV.", "HSE06 with spin–orbit coupling isn't set up here for magnets. The change that the coupling makes in r²SCAN would leave a gap of 4.07 eV, but what it does to this partly filled shell there needn't hold in HSE06.", "The remaining notes are on the crystal's structure and ground state.", "The magnetic order is undecided, since the lowest states are too close to rank with confidence.", "The ground state's band edges weren't searched for again with spin–orbit coupling, so its gap with that may be too wide."]}, "run_times": {"this_property": ["HSE06 single point with band energies (32 atoms, 24 k-points, bands at 5 k-points, spin-polarised): 16 min on 16 vCPUs (AMD EPYC)."]}}